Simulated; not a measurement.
{"formula": "Cd2P2O7", "space_group": "P-1", "property": "elastic stiffness", "method": {"name": "r²SCAN, from the stresses under strains of about 1% with the atoms relaxed, at 0 K", "program": "dft", "known_error": "In our tests of r²SCAN on semiconductors and insulators without moments, the bulk modulus was typically 6% from the measured one (167 crystals), and the shear modulus 4%, mostly too high (57)."}, "notes": ["The constants are the independent ones, in Voigt's notation, with x along a and y in the plane of a and b.", "The first three moduli are a polycrystal's, as Hill's means of Reuss's and Voigt's bounds, and they give the sound speeds and the Debye temperature. The hydrostatic bulk modulus is a single crystal's, in the limit of zero pressure. The minimum conductivity is Cahill's estimate of what vibrations alone would carry in the same solid fully disordered, at high temperature, and isn't the crystal's.", "An elastically stable crystal can still have unstable vibrations.", "The remaining notes are on the crystal's structure and ground state.", "The gap in r²SCAN is typically 20 to 30% too narrow, by our tests."], "caution": "Some of these results are doubtful; see the notes after them.", "values": {"bulk_modulus_GPa": 70.6, "shear_modulus_GPa": 34.9, "young_modulus_GPa": 90.0, "poisson_ratio": 0.29, "elastically_stable": true, "elastic_constants_GPa": {"C11": 183, "C12": 66.6, "C13": 41.4, "C22": 137, "C23": 39.6, "C33": 116, "C44": 38.2, "C55": 27.6, "C66": 33.1, "C14": -4.2, "C15": 4.9, "C16": -2.8, "C24": -22.7, "C25": -5.3, "C26": -14.4, "C34": -22.9, "C35": 2.0, "C36": -13.9, "C45": -9.3, "C46": -0.5, "C56": 1.1}, "density_g_per_cm3": 4.93, "hydrostatic_bulk_modulus_GPa": 60.0, "bulk_modulus_bounds_GPa": [60.0, 81.3], "shear_modulus_bounds_GPa": [30.8, 39.0], "universal_anisotropy_index": 1.7, "bulk_over_shear_modulus": 2.02, "young_moduli_along_x_y_z_GPa": [137, 90.1, 87.1], "linear_compressibilities_along_x_y_z_per_TPa": [1.31, 6.68, 8.67], "longitudinal_sound_speed_km_per_s": 4.87, "transverse_sound_speed_km_per_s": 2.66, "mean_sound_speed_km_per_s": 2.97, "debye_temperature_K": 384, "minimum_lattice_thermal_conductivity_W_per_m_K": 1.1}, "measured": ["Measured: density 4.886 g/cm³ (X-ray cell).", "Measured: density 4.965 g/cm³ (288 K)."], "structure": {"cell": {"a": 6.623, "b": 6.655, "c": 6.799, "alpha": 84.23, "beta": 64.85, "gamma": 82.2}, "sites": [["Cd", "2i", 0.1182, 0.1616, 0.2511], ["Cd", "2i", 0.2746, 0.3606, 0.6613], ["P", "2i", 0.2369, 0.6598, 0.2451], ["P", "2i", 0.3616, 0.8649, 0.8096], ["O", "2i", 0.0712, 0.8355, 0.3643], ["O", "2i", 0.1008, 0.5059, 0.2157], ["O", "2i", 0.2108, 0.7432, 0.7653], ["O", "2i", 0.2578, 0.0797, 0.8855], ["O", "2i", 0.3925, 0.568, 0.3492], ["O", "2i", 0.4006, 0.1377, 0.3676], ["O", "2i", 0.4035, 0.7476, 0.0137]], "relaxed_in": "r²SCAN", "starting_structure": "a calculated one from the Materials Project"}, "ground_state": {"method": "r²SCAN", "program": "dft", "energy_above_hull_meV_per_atom": 0, "magnetic_order": "none"}, "notes_on_the_results": {"notes": ["The crystal is so anisotropic that its polycrystal's bulk modulus, and what follows from that, is only a rough guide."]}, "run_times": {"this_property": ["r²SCAN relaxation in a fixed cell for the elastic constants, 13 runs (22 atoms, 80 k-points): from 40 s (5 steps) to 2.5 min (6 steps) on 4 vCPUs, summing to 16 min."]}}